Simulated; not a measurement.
{"formula": "Co2TiAl", "space_group": "Fm-3m", "property": "Raman spectrum", "method": {"name": "harmonic modes at Γ, from force constants by displacements in r²SCAN", "program": "The DFT code, with our own scripts for the modes and their symmetries", "known_error": "In our tests on 8 metals, half of 23 measured Raman lines were met within 2.1%, but three were 13 to 15% off."}, "notes": ["The lines' areas aren't calculated.", "The magnetic order has less symmetry than the atoms, and the modes are averaged over its domains, so any splitting that it causes is left out.", "Scattering by magnons is left out.", "The k-points can move a metal's low modes far: in our tests a denser mesh raised one by half in one metal, and made a large imaginary one real in another.", "The remaining notes are on the crystal's structure and ground state.", "r²SCAN can give a metal moments that are too large, or that the real one lacks, and can choose the wrong order."], "caution": "Some of these results are doubtful; see the notes after them.", "values": {"lines_allowed_by_symmetry": 1, "strongest_line_cm-1": 240, "strongest_line_percent_of_area": null, "strongest_line_efficiency_1e-9_per_cm_per_sr": null, "total_efficiency_1e-9_per_cm_per_sr": null, "lines": [{"frequency_cm-1": 240, "symmetry": "T2g", "kinetic_energy_and_motion": "Co 100%"}], "optical_modes_by_where_symmetry_allows_them": {"Raman": "T2g", "infrared": "2T1u"}}, "structure": {"cell": {"a": 5.82}, "sites": [["Co", "8c", 0.25, 0.25, 0.25], ["Ti", "4a", 0, 0, 0], ["Al", "4b", 0.5, 0.5, 0.5]], "relaxed_in": "r²SCAN", "starting_structure": "a calculated one from the Materials Project"}, "ground_state": {"method": "r²SCAN", "program": "dft", "energy_above_hull_meV_per_atom": 0, "magnetic_order": "antiferromagnetic"}, "notes_on_the_results": {"notes": ["In r²SCAN the crystal has no gap, so any laser would be in resonance.", "A separate calculation of its harmonic spectrum, by frozen waves, found no imaginary mode at its own wavevectors.", "The remaining notes are on the crystal's structure and ground state.", "In its magnetic order, a distortion strains the crystal by up to 2.2%, which is averaged out in the structure that is given."]}, "run_times": {"this_property": ["r²SCAN finite-difference Γ-point phonons with their ground state (8 atoms, 864 k-points, spin-polarised): 6.9 min on 16 vCPUs (AMD EPYC)."]}}